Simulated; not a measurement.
{"formula": "MnNiSi2", "space_group": "Cm", "property": "plasma frequency and Fermi velocity", "method": {"name": "r²SCAN", "program": "The DFT code and BoltzTraP2 26.3.1", "known_error": "In our tests on 28 metals, its plasma frequencies missed the measured ones by 13% in the median and were mostly too high, most of all in the magnets Fe and FeSn, at 1.7 and 2.6 times the measured."}, "notes": ["BoltzTraP2 interpolated the bands from 14112 irreducible k-points. The sums over the Fermi surface are at 300 K, without spin–orbit coupling. The plasma frequency is Drude's, unscreened. All electrons are taken to have one mean free path λ, which isn't calculated. Correlations that make electrons heavier are left out.", "These are the figures of the magnetic order that is given, and can change much with that order.", "The remaining notes are on the crystal's structure and ground state.", "r²SCAN can give a metal moments that are too large, or that the real one lacks, and can choose the wrong order."], "caution": "Some of these results are doubtful; see the notes after them.", "structure": {"cell": {"a": 8.413, "b": 2.759, "c": 3.962, "beta": 105.77}, "sites": [["Mn", "2a", 0, 0, 0], ["Ni", "2a", 0.2324, 0, 0.6094], ["Si", "2a", 0.4916, 0, 0.4869], ["Si", "2a", 0.739, 0, 0.1112]], "relaxed_in": "r²SCAN", "starting_structure": "a calculated one from the Alexandria database"}, "values": {"plasma_frequency_eV": 0.67, "rms_fermi_velocity_1e5_m_per_s": 1.52, "resistivity_times_mean_free_path_1e-16_ohm_m2": 201, "lowest_plasma_frequency_eV": 0.34, "highest_plasma_frequency_eV": 0.84, "resistivity_times_mean_free_path_along_best_axis_1e-16_ohm_m2": 135, "resistivity_times_mean_free_path_along_worst_axis_1e-16_ohm_m2": 737}, "ground_state": {"method": "r²SCAN", "program": "dft", "energy_above_hull_meV_per_atom": 107, "magnetic_order": "antiferromagnetic"}, "notes_on_the_results": {"notes": ["The plasma frequency is 0.84 eV at 18° from c, 0.73 along b and 0.34 at 18° from the normal to the bc plane, with a root mean square of 0.67. On their own k-mesh, these sums have 0.083 states per eV and atom at the Fermi level.", "The resistivity times λ is 135 × 10⁻¹⁶ Ω m² along b, 163 at 19° from c and 737 at 19° from the normal to the bc plane, with a harmonic mean of 201.", "In this method it has few carriers, whose number rests on a slight overlap of the bands, so these figures are only rough.", "The remaining notes are on the crystal's structure and ground state.", "Another structure of this formula, one from the Materials Project in space group P2_1, lies 78 meV per atom below the crystal."]}, "run_times": {"this_property": ["r²SCAN single point with band energies, 28 runs (8 atoms, 960 k-points, spin-polarised): from 17 s (bands at 320 k-points) to 75 s (bands at 941 k-points) on 16 vCPUs, summing to 16 min.", "BoltzTraP2, band interpolation and Boltzmann transport, 3 runs (8 atoms, 4 bands): from 5 s (262 irreducible k-points) to 16 s (1,675 irreducible k-points) on 4 vCPUs (AMD EPYC), summing to 27 s.", "BoltzTraP2, band interpolation and Boltzmann transport, 2 runs (8 atoms): 65 s (6 bands, 4,788 irreducible k-points) and 13 min (4 bands, 14,112 irreducible k-points) on 32 vCPUs.", "Together these used 12 vCPU-hours."]}}